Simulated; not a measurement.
{"formula": "RbCu2HgCl6", "space_group": "P-1", "property": "Bader charges", "method": {"name": "r²SCAN+U+rVV10 (U = 3 eV on Cu), with Bader's analysis of the density", "program": "our DFT code", "known_error": "In our tests on over 100 crystals, our DFT code's and VASP's mean charges of an element differed by 0.01 e in the median, and by about 0.3 e at most, in perchlorates, where our DFT code's match a calculation with all the electrons."}, "notes": ["Sites are numbered by element in the order of the structure's list, and are given only where an element's atoms differ by 0.05 e or more.", "A Bader charge is not an oxidation state: in a salt it's usually smaller, and in an alloy it also counts how the atoms share the space.", "Our own script averages the atoms' charges, and gives any maximum of the density on a bond between two like atoms of a non-metal or metalloid to those atoms.", "The values leave out spin–orbit coupling.", "The remaining notes are on the crystal's structure and ground state.", "In our tests on five chlorides and bromides, the gap in r²SCAN with a U was up to 1.5 eV too narrow.", "r²SCAN+U+rVV10 can choose the wrong magnetic order, or give one to a crystal that really has none."], "structure": {"cell": {"a": 6.132, "b": 8.444, "c": 9.752, "alpha": 82.7, "beta": 84.84, "gamma": 79.62}, "sites": [["Rb", "2i", 0.2157, 0.1737, 0.3813], ["Cu", "2i", 0.0947, 0.7897, 0.2706], ["Cu", "2i", 0.4115, 0.2235, 0.7353], ["Hg", "2i", 0.2346, 0.6364, 0.9068], ["Cl", "2i", 0.1166, 0.4065, 0.6575], ["Cl", "2i", 0.1261, 0.2734, 0.0147], ["Cl", "2i", 0.2163, 0.9938, 0.7298], ["Cl", "2i", 0.3245, 0.7668, 0.453], ["Cl", "2i", 0.3413, 0.8787, 0.1076], ["Cl", "2i", 0.4246, 0.4655, 0.1976]], "relaxed_in": "r²SCAN+U+rVV10 (U = 3 eV on Cu)", "starting_structure": "a calculated one from the Alexandria database"}, "values": {"mean_charges_e": {"Rb": 0.88, "Cu": 0.82, "Hg": 0.87, "Cl": -0.56}, "charges_of_unlike_sites_e": {"Cl1": -0.61, "Cl2": -0.45, "Cl3": -0.68, "Cl4": -0.63, "Cl5": -0.54, "Cl6": -0.47}, "mean_basin_volumes_Å3": {"Rb": 27.6, "Cu": 12.4, "Hg": 23.6, "Cl": 28.3}}, "ground_state": {"method": "r²SCAN+U+rVV10", "program": "our DFT code", "energy_above_hull_meV_per_atom": 47, "magnetic_order": "antiferromagnetic"}, "notes_on_the_results": {"notes": ["The remaining notes are on the crystal's structure and ground state.", "The crystal's relaxation began in space group C2/c with 20 atoms in the primitive cell, and didn't keep that symmetry."]}, "run_times": {"this_property": ["Our DFT code, r²SCAN+U+rVV10 single point with Bader charges (40 atoms, 126 k-points, spin-polarised): 14 min on 32 vCPUs (Intel Xeon)."]}}